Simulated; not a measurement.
{"property": "migration barrier, by several methods", "host": "MoS2", "host_structure": "bulk 2H", "defect": "interstitial Ag", "charge": 1, "unpaired_electrons": 0, "definition": "The highest point of the lowest path that was found on which the guest can travel without end in at least one direction, counted from the defect's lowest form (a form is a relaxed local minimum), at a fixed charge and spin. As for diffusion in equilibrium, the path needn't pass through that form, though a guest that starts there has to get out of it first. The guest may take a host atom's site while that atom stays beside it (within 3.3 Å for the lowest form, unless the path has a lower one, and about 4.7 Å on the way, or 0.3 Å more in the larger cell). It leaves out the energy to form the defect, and any trapping at others. That path is r²SCAN's, for travel within the (0 0 1) plane. A rough first look in r²SCAN tried the charges +2, +1 and 0, and set aside +2, for which it had no lowest form that held its carriers. This one was taken as the lowest of the rest over part of the gap. It needn't be the stable one at a given Fermi level.", "in_every_method": "The structures are r²SCAN's, in fixed supercells on the host's measured lattice (Physical Review B 65, 092105, 2002), and the other methods' values are at those. A method shares the doubts of those that it builds on. There is no zero-point, thermal or spin–orbit term, and the two functionals have no added dispersion term. The values are for supercells with no spin polarisation, and a state with opposite moments on two parts of the defect can be lower. A charged cell has a uniform background, and no correction, which would nearly cancel in a barrier.", "check_against_measurements": "Only the two functionals were set against measurements of anything like this defect. The search can miss a lower form or path, which no later method would mend, and a measured barrier can include trapping or be along a harder direction.", "methods": [{"method": "r²SCAN", "program": "dft", "how": "Plane-wave PAW DFT, on the host's measured lattice (Physical Review B 65, 092105, 2002), with the supercell fixed and all atoms free, but for one far atom in each layer, whose two coordinates along the layer were fixed to keep the layers in register. Forms were relaxed from many starts and joined by climbing-image elastic bands, in r²SCAN at 420 eV, in 72 sites with one mean-value k-point. The search then went on from its low forms and hops in 192 sites with one mean-value k-point. In all it took 68 relaxations and 28 bands in r²SCAN. r²SCAN's barrier is from single points on the deciding structures, at 520 eV with 2×2×2 k-points. Those runs were made earlier, and aren't among the times below.", "known_error": "It missed 10 loosely measured barriers of interstitials, most in nitrides, by 0.43 eV on average (at worst 1.15 too low).", "barrier_eV": 0.49}, {"method": "HSE06", "program": "dft", "how": "r²SCAN's value, plus the change from r²SCAN to HSE06 in self-consistent single points, in 72 sites at 520 eV with one mean-value k-point.", "known_error": "With its own structures it did about as well as r²SCAN on those.", "barrier_eV": 0.4}, {"method": "RPA+ on r²SCAN's orbitals", "program": "dft", "how": "r²SCAN's value, plus the change from r²SCAN to exact exchange with random-phase correlation and a local short-range correction, evaluated once on r²SCAN's orbitals. That is for the whole cell of 72 sites at 500 eV, without the cores' correlation, at the one k-point (½, ½, 0).", "known_error": "It wasn't checked on this sort of defect, and was no nearer than r²SCAN to other guests' measured barriers. Another k-point moved its change by up to 0.24 eV in a test with a small gap, and by 0.03 or less in four others.", "barrier_eV": 0.48, "each_run_with_its_scf": ["26.2 minutes on 32 vCPUs, with 24 GiB", "27.1 minutes on 32 vCPUs, with 24 GiB"]}, {"method": "RPA+ on HSE06's orbitals", "program": "dft", "how": "HSE06's value, plus the change from HSE06 to exact exchange with random-phase correlation and a local short-range correction, evaluated once on HSE06's orbitals. That is for the whole cell of 72 sites at 500 eV, without the cores' correlation, at the one k-point (½, ½, 0).", "known_error": "It wasn't checked on this sort of defect, and was no nearer than r²SCAN to other guests' measured barriers. Other k-points moved its change by up to 0.05 eV in five hops in Si and Ge.", "doubts": ["Some of these results are doubtful; see the notes after them."], "barrier_eV": 0.47, "each_run_with_its_scf": ["30.1 minutes on 32 vCPUs, with 30 GiB", "33.5 minutes on 32 vCPUs, with 30 GiB"], "notes_on_the_results": {"doubts": ["The program warned of gap_may_close, as given below."]}}, {"method": "CCSD(T) embedded in RPA+", "program": "dft", "how": "The value in RPA+ on HSE06's orbitals, plus the change when coupled cluster with singles, doubles and perturbative triples replaces it for 66 electrons on and around 1 Ag and 6 S, in the same cell and at the same k-point. It keeps about 8 to 11 virtual natural orbitals for each occupied one, with an MP2 correction for more. The rest of the crystal stays in RPA+.", "known_error": "It wasn't checked on this sort of defect, and was no nearer than r²SCAN to other guests' measured barriers. A larger region or more virtual orbitals moved it by up to 0.03 eV in five simple closed-shell hops.", "doubts": ["Some of these results are doubtful; see the notes after them."], "barrier_eV": 0.5, "each_run_with_its_scf_and_rpa": ["82.7 minutes on 32 vCPUs, with 39 GiB", "85.9 minutes on 32 vCPUs, with 39 GiB"], "notes_on_the_results": {"doubts": ["The program warned of gap_may_close, as given below."]}}], "warnings_in_those_runs": {"gap_may_close": "In an SCF for embedding: The band gap may be spurious or overestimated because this calculation uses exact exchange with too few k-points.", "correlation_precision": "With these settings, the correlated method runs partly below double precision."}, "structures": {"about": "r²SCAN's places in the smaller cell, in Å, of the atoms near the change, at the minimum and then at the saddle, where like atoms are paired by nearness. The saddle needn't lie beside the minimum, so the arrows needn't show a single hop, and an atom's periodic image may be nearer to the guest than the place that is shown. A star marks CCSD(T)'s region.", "unit_cell_ang": [[3.169, 0.0, 0.0], [-1.585, 2.744, 0.0], [0.0, 0.0, 12.324]], "supercell_ang": [[9.507, 5.489, 0.0], [0.0, -10.978, 0.0], [0.0, 0.0, -12.324]], "atoms": ["Ag* 0.00 0.00 0.00 → 0.00 -1.14 0.19", "S* 0.00 -1.88 -1.66 → -0.01 -1.90 -1.90", "S* -1.62 -0.93 1.66 → -1.73 -0.83 1.71", "S* 1.62 -0.93 1.66 → 1.73 -0.83 1.71", "S* -1.62 0.93 -1.66 → -1.58 0.86 -1.64", "S* 1.62 0.93 -1.66 → 1.58 0.86 -1.64", "S* 0.00 1.88 1.66 → 0.00 1.84 1.63", "S 0.00 -3.64 1.60 → 0.00 -3.64 1.60", "Mo 0.00 -1.84 3.19 → 0.00 -1.79 3.17"]}, "run_times": ["r²SCAN single point, in the DFT code, 2 runs (73 atoms): 12 s each on 16 vCPUs (AMD EPYC).", "HSE06 single point, in the DFT code, 2 runs (73 atoms): 61 to 62 s each on 16 vCPUs (AMD EPYC).", "RPA+ single point on r²SCAN's orbitals, in the DFT code, 2 runs (73 atoms): 1,574 to 1,628 s each on 32 vCPUs (AMD EPYC).", "RPA+ single point on HSE06's orbitals, in the DFT code, 2 runs (73 atoms): 1,807 to 2,013 s each on 32 vCPUs (AMD EPYC).", "CCSD(T) within RPA+ single point on HSE06's orbitals, in the DFT code, 2 runs (73 atoms): 4,963 to 5,155 s each on 32 vCPUs (AMD EPYC)."]}